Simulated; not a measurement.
{"formula": "Ca3MgAu4", "space_group": "P4/mmm", "property": "Bader charges", "method": {"name": "r²SCAN, with Bader's analysis of the density", "program": "our DFT code", "known_error": "In our tests on over 100 crystals, our DFT code's and VASP's mean charges of an element differed by 0.01 e in the median, and by about 0.3 e at most, in perchlorates, where our DFT code's match a calculation with all the electrons."}, "notes": ["Sites are numbered by element in the order of the structure's list, and are given only where an element's atoms differ by 0.05 e or more.", "A Bader charge is not an oxidation state: in a salt it's usually smaller, and in an alloy it also counts how the atoms share the space.", "Our own script averages the atoms' charges, and gives any maximum of the density on a bond between two like atoms of a non-metal or metalloid to those atoms.", "Electrons between the atoms, as in an electride, count as an atom's unless the density has a maximum there.", "The values leave out spin–orbit coupling."], "structure": {"cell": {"a": 3.54, "c": 14.042}, "sites": [["Ca", "1a", 0, 0, 0], ["Ca", "2g", 0, 0, 0.2618], ["Mg", "1b", 0, 0, 0.5], ["Au", "2h", 0.5, 0.5, 0.131], ["Au", "2h", 0.5, 0.5, 0.3961]], "relaxed_in": "r²SCAN", "starting_structure": "a calculated one from the Alexandria database"}, "values": {"mean_charges_e": {"Ca": 1.39, "Mg": 1.58, "Au": -1.44}, "charges_of_unlike_sites_e": {"Au1": -1.37, "Au2": -1.5}, "mean_basin_volumes_Å3": {"Ca": 13.5, "Mg": 6.4, "Au": 32.2}}, "ground_state": {"method": "r²SCAN", "program": "our DFT code", "energy_above_hull_meV_per_atom": 37, "magnetic_order": "none"}, "run_times": {"this_property": ["Our DFT code, r²SCAN single point with Bader charges (8 atoms, 484 k-points): 15 s on 4 vCPUs (AMD EPYC)."]}}